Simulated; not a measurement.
{"formula": "VPt2", "space_group": "Immm", "property": "vacancy", "of": {"defect": "Pt vacancy", "charge": 0}, "method": {"name": "r²SCAN supercell, relaxed in a fixed cell", "program": "dft", "known_error": "In 25 pure metals the vacancy's energy was 0.3 eV from the measured one on average and up to 1.1 eV off; no alloy or metallic compound was checked, and of magnetic compounds only two oxides, whose O vacancies were 0.3 and 0.9 eV too high."}, "notes": ["It is in an antiferromagnetic supercell of 48 atoms that repeats every 9.4 Å.", "In the compound the chemical potential of Pt is at most its element's, and wherever it is lower, the vacancy costs less by as much.", "The values leave out spin–orbit coupling."], "caution": "The crystal's structure or ground state is in some doubt; see the notes after the results.", "structure": {"cell": {"a": 2.73, "b": 3.823, "c": 8.363}, "sites": [["V", "2a", 0, 0, 0], ["Pt", "4i", 0, 0, 0.3383]], "relaxed_in": "r²SCAN", "starting_structure": "a measured one from the Crystallography Open Database"}, "values": {"formation_energy_with_its_atom_put_in_its_element_eV": 2.09, "the_same_with_no_atom_moved_eV": 2.38, "element_as": "fcc Pt (space group Fm-3m)", "change_of_net_moment_muB": 0.2}, "ground_state": {"method": "r²SCAN", "program": "dft", "energy_above_hull_meV_per_atom": 0, "magnetic_order": "antiferromagnetic"}, "notes_on_the_results": {"notes": ["Relaxing moves the nearest atoms: 7 Pt by 0.01 to 0.19 Å inwards; 5 V by under 0.01 Å on average.", "A learned potential (PET-OMat) gave DFT its first guess, and found no other low minimum by pushing the atoms around this vacancy.", "The remaining notes are on the crystal's structure and ground state.", "Only some starts reach its moments, and DFT often gives such a metal moments that the real one lacks, so this one's may not be real."]}, "run_times": {"this_property": ["The learned potential PET-OMat, relaxations of a supercell with a vacancy (47 atoms, 1 defect position): 18 s on 16 vCPUs (AMD EPYC).", "r²SCAN relaxation in a fixed cell, 2 runs (3×3×3 k-mesh, spin-polarised, 4 steps): 95 s (47 atoms) and 2.2 min (48 atoms) on 16 vCPUs (AMD EPYC).", "r²SCAN single point, 3 runs (spin-polarised): from 17 s (6 atoms, 12×12×12 k-mesh) to 6.3 min (47 atoms, 6×6×6 k-mesh) on 16 vCPUs (AMD EPYC), summing to 7.9 min.", "r²SCAN single point (6 atoms, 6×6×6 k-mesh, spin-polarised): 9 s on 4 vCPUs (AMD EPYC).", "Together these used 3.2 vCPU-hours.", "Its runs, timed or not, include those on the perfect crystal, but not any shared ones behind its element's energy."]}}